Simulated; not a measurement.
{"formula": "CaSc2Mg", "space_group": "P4mm", "property": "magnetic moments under pressure", "method": {"name": "r²SCAN, from cells of slightly less and more volume with the shape and atoms relaxed, at 0 K", "program": "dft", "known_error": "In our tests of r²SCAN on three strongly magnetic metals, the net moment's fall with pressure was within 12% of the measured one in two of them, but three times too small in YFe₂, and in 29 crystals whose d ln m/d ln V was 1 or more, another meta-GGA found no magnetic order in half, and typically differed by a factor of two in the rest."}, "notes": ["The remaining notes are on the crystal's structure and ground state.", "r²SCAN can give a metal moments that are too large, or that the real one lacks, and can choose the wrong order."], "caution": "The crystal's structure or ground state is in some doubt; see the notes after the results.", "values": {"log_moment_slope_with_log_volume": 0.39, "hydrostatic_bulk_modulus_GPa": 38.0}, "structure": {"cell": {"a": 3.494, "c": 9.142}, "sites": [["Ca", "1a", 0, 0, 0], ["Sc", "1a", 0, 0, 0.481], ["Sc", "1b", 0.5, 0.5, 0.704], ["Mg", "1b", 0.5, 0.5, 0.2642]], "relaxed_in": "r²SCAN", "starting_structure": "a calculated one from the Alexandria database"}, "ground_state": {"method": "r²SCAN", "program": "dft", "energy_above_hull_meV_per_atom": 102, "magnetic_order": "ferromagnetic", "kind_of_order_is_decided_in_this_method": false}, "notes_on_the_results": {"notes": ["With 2% less and more volume (steps of 0.02 in ln V), and the shape and atoms relaxed, in the same magnetic order, the pressure changes by +0.79 and −0.73 GPa, which is a bulk modulus of 38.0 GPa. Each 1% of volume changes a by 0.37% and c by 0.27%.", "The integral of the spin density's size, which is 0.34 μB per atom, changes by −0.80% when squeezed and by +0.76% when stretched, so d ln m/d ln V is 0.39. The net moment changes by −0.009 and +0.008 μB per formula unit.", "The remaining notes are on the crystal's structure and ground state.", "The magnetic order is undecided, since the lowest states are too close to rank with confidence."]}, "run_times": {"this_property": ["r²SCAN relaxation in a fixed cell, 5 runs (4 atoms, 1,960 k-points, spin-polarised): from 28 s (1 step) to 64 s (4 steps) on 16 vCPUs (Intel Xeon), summing to 4.5 min."]}}